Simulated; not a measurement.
{"formula": "KAc2UO6", "space_group": "Pnnm", "property": "Bader charges", "method": {"name": "r²SCAN+U (U = 1 eV on uranium), with Bader's analysis of the density", "program": "our DFT code", "known_error": "In our tests on over 100 crystals, our DFT code's and VASP's mean charges of an element differed by 0.01 e in the median, and by about 0.3 e at most, in perchlorates, where our DFT code's match a calculation with all the electrons."}, "notes": ["Sites are numbered by element in the order of the structure's list, and are given only where an element's atoms differ by 0.05 e or more.", "A Bader charge is not an oxidation state: in a salt it's usually smaller, and in an alloy it also counts how the atoms share the space.", "Our own script averages the atoms' charges, and gives any maximum of the density on a bond between two like atoms of a non-metal or metalloid to those atoms.", "The values leave out spin–orbit coupling.", "The remaining notes are on the crystal's structure and ground state.", "The ground state's moments on uranium are the spins alone, without the orbital moments that spin–orbit coupling brings. The real moments on uranium, and their order, may be quite different, or they may vanish.", "In our tests on UO₂, CeO₂ and CeF₃, the gap in r²SCAN+U was about 1 to 3 eV too narrow (against the measured gaps in Chen and Kaltsoyannis, J. Phys. Chem. C 126, 11426, 2022; Lukens et al., Chemical Science, 2023; and Itoh et al., Journal of Luminescence, 2009).", "With spin–orbit coupling a gap in r²SCAN+U is usually too narrow, so it needn't be nearer the real one than the gap without.", "r²SCAN+U can choose the wrong magnetic order, or give one to a crystal that really has none."], "caution": "The crystal's structure or ground state is in some doubt; see the notes after the results.", "structure": {"cell": {"a": 6.152, "b": 6.388, "c": 9.633}, "sites": [["K", "2a", 0, 0, 0], ["Ac", "4f", 0, 0.5, 0.216], ["U", "2b", 0, 0, 0.5], ["O", "4g", 0.1972, 0.3452, 0], ["O", "8h", 0.1553, 0.1964, 0.3409]], "relaxed_in": "r²SCAN+U (U = 1 eV on uranium)", "starting_structure": "a calculated one from the Alexandria database"}, "values": {"mean_charges_e": {"K": 0.85, "Ac": 2.27, "U": 2.78, "O": -1.36}, "charges_of_unlike_sites_e": {"O1": -1.33, "O2": -1.38}, "mean_basin_volumes_Å3": {"K": 20.9, "Ac": 23.9, "U": 15.8, "O": 17.5}}, "ground_state": {"method": "r²SCAN+U", "program": "our DFT code", "energy_above_hull_meV_per_atom": 54, "magnetic_order": "ferromagnetic", "kind_of_order_is_decided_in_this_method": false}, "notes_on_the_results": {"notes": ["The remaining notes are on the crystal's structure and ground state.", "The magnetic order is undecided, since the lowest states are too close to rank with confidence."]}, "run_times": {"this_property": ["Our DFT code, r²SCAN+U single point with Bader charges (20 atoms, 96 k-points, spin-polarised): 30 s on 16 vCPUs (AMD EPYC)."]}}